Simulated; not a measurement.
{"formula": "CuMnSnTe3", "space_group": "P2_1/m", "property": "magnetic ground state among collinear orders", "method": {"name": "r²SCAN+rVV10", "program": "dft", "known_error": "On metals of V to Ni other than oxides and halides in our tests, it told rightly whether a magnet has a net moment or is an antiferromagnet in 82 of 96, made strong magnets' net moments 14% too large on average, and gave moments to 13 of 22 that have no magnetic order. Its competing phases and elements may have used any of our builds. Put on one zero, their energies agreed within 0.13 meV per atom in nine of ten, but about one magnetic run in fifty ended in another state."}, "notes": ["The moments are spins alone, and a site's is that within a sphere whose radius is about 0.4 of its atom's shortest bond.", "A label such as Te1 counts that element's sites, in the structure's order.", "The values with spin–orbit coupling rest on a further run, with no atom moved and the spins started along c. All the others leave it out.", "The polarisation is averaged over about 0.1 eV.", "Moments that are too large can reverse the polarisation's sign, as they do in iron.", "In our tests, without rVV10, r²SCAN made most magnetic metals' net moments too large, a few by over half. A weak moment can be several times too large, and even a large one may not be real."], "caution": "Some of these results are doubtful; see the notes after them.", "values": {"magnetic_order": "ferromagnetic", "kind_of_order_is_decided_in_this_method": true, "net_moment_μB_per_formula_unit": 4.28, "magnetisation_T": 0.31, "site_moments_μB": {"Mn": 4.22, "Sn": 0.05, "Te1": -0.05, "Te2": -0.09, "Te3": -0.04}, "spin_polarisation_at_fermi_level_percent": 56, "with_spin_orbit": {"sizes_of_spin_moments_μB": {"Mn": 4.22}, "net_spin_moment_μB_per_formula_unit": 4.33}, "without_it_on_the_same_k_points": {"sizes_of_spin_moments_μB": {"Mn": 4.22}, "net_spin_moment_μB_per_formula_unit": 4.29}, "list_of_orders": [{"order": "parallel spins", "energy_meV_per_magnetic_atom": 0}, {"order": "spins opposed in none of the Mn–Mn pairs at 4.11 Å, none at 7.24 Å and all at 7.67 Å", "energy_meV_per_magnetic_atom": 23}, {"order": "spins opposed in all of the Mn–Mn pairs at 4.11 Å, all at 7.24 Å and all at 7.67 Å", "energy_meV_per_magnetic_atom": 47}, {"order": "spins opposed in all of the Mn–Mn pairs at 4.11 Å, all at 7.24 Å and none at 7.67 Å", "energy_meV_per_magnetic_atom": 50}]}, "structure": {"cell": {"a": 8.454, "b": 4.199, "c": 9.282, "beta": 104.31}, "sites": [["Cu", "2e", 0.0751, 0.25, 0.0337], ["Mn", "2e", 0.6683, 0.25, 0.657], ["Sn", "2e", 0.1779, 0.25, 0.6941], ["Te", "2e", 0.1033, 0.25, 0.3596], ["Te", "2e", 0.5657, 0.25, 0.3495], ["Te", "2e", 0.7507, 0.25, 0.9659]], "relaxed_in": "r²SCAN+rVV10", "starting_structure": "a calculated one from the Alexandria database"}, "ground_state": {"method": "r²SCAN+rVV10", "program": "dft", "energy_above_hull_meV_per_atom": 53}, "notes_on_the_results": {"notes": ["By their coarse meshes of k-points, the list's energies can be several meV off.", "This is the lowest state found from ten collinear starts. The list's distances and energies, per Mn, are from rougher runs with fewer k-points, on the structure relaxed from parallel spins. With the full k-points, and relaxed only where that promised a gain, the best other state lies 25 meV per Mn higher. The list leaves out further states, from +59 up."]}}